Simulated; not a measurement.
{"formula": "PdPtAuTe4", "space_group": "Imma", "property": "relaxed structure and formation energy", "method": {"name": "r²SCAN+rVV10", "program": "our DFT code"}, "notes": ["A learned potential took the relaxation's first steps, and DFT finished it. No distortion of lower symmetry was looked for, except any that an order of spins or orbitals brings, so the crystal may be unstable against one.", "The values with spin–orbit coupling rest on a further run, with no atom moved. All the others leave it out. In our tests on six compounds, our DFT code and VASP differed by 0.01 eV per atom on average in the coupling's effect on the formation energy.", "The hull is built from a list of measured and predicted phases of these elements, in the same method. Most of those were relaxed by a learned potential and then loosely by DFT, which in a few left the potential's cell as it was.", "In our tests the cohesive energies of 22 transition metals missed by 0.4 eV per atom on average, and a compound carries its elements' errors in proportion.", "The states at the Fermi level are averaged over about 0.1 eV.", "A label such as Te1 counts that element's sites, in the structure's order.", "Our list of phases has no other structure of this formula, so none was compared."], "values": {"formation_energy_eV_per_atom": -0.265, "energy_above_hull_meV_per_atom": 67, "cohesive_energy_eV_per_atom": 3.75, "band_gap_eV": 0.0, "states_at_fermi_level_per_eV_per_atom": 0.35, "unenhanced_sommerfeld_coefficient_mJ_per_K2_per_mol_of_atoms": 0.84, "density_g_per_cm3": 9.13, "volume_Å3_per_atom": 26.21, "magnetic_order": "none", "formation_energy_with_spin_orbit_eV_per_atom": -0.251, "band_gap_with_spin_orbit_eV": 0.0, "states_at_fermi_level_with_spin_orbit_per_eV_per_atom": 0.36, "dimensions_of_bonding": 3, "is_polar": false, "nearest_neighbours_Å": {"Au–Te": 2.69, "Pd–Te": 2.7, "Pt–Te": 2.7}, "neighbours": {"Pd": "6 Te (4 at 2.70 and 2 at 2.72 Å) [PdTe₆ octahedron, angles 83 to 97°]", "Pt": "6 Te at 2.70 Å [PtTe₆ octahedron, angles 83 to 97°]", "Au": "4 Te (2 at 2.69 and 2 at 2.73 Å) [AuTe₄ tetrahedron]", "Te1": "1 Au at 2.69 Å, 1 Pt at 2.70 Å and 2 Pd at 2.70 Å", "Te2": "2 Pt at 2.70 Å, 1 Pd at 2.72 Å and 1 Au at 2.73 Å"}, "shortest_distances_of_other_pairs_Å": {"Pd–Pd": 3.97}, "lowest_mixture_of_other_formulas": [{"formula": "PdPt2Te6", "space_group": "P-31m", "share_of_atoms": 0.643, "formation_energy_eV_per_atom": -0.401, "structure_is_from": "Alexandria"}, {"formula": "PdTe2", "space_group": "P-3m1", "share_of_atoms": 0.214, "formation_energy_eV_per_atom": -0.349, "structure_is_from": "the Materials Project"}, {"formula": "Au", "share_of_atoms": 0.143}], "energy_above_that_mixture_meV_per_atom": 67}, "structure": {"cell": {"a": 7.933, "b": 8.066, "c": 11.467}, "sites": [["Pd", "4c", 0.25, 0.25, 0.25], ["Pt", "4a", 0, 0, 0], ["Au", "4e", 0, 0.25, 0.6312], ["Te", "8h", 0, 0.024, 0.2346], ["Te", "8i", 0.226, 0.25, 0.0132]], "relaxed_in": "r²SCAN+rVV10", "before_relaxation": {"source": "a calculated one from the Alexandria database", "space_group": "Imma", "cell": {"a": 8.068, "b": 8.182, "c": 11.565}, "sites": [["Pd", "4c", 0.25, 0.25, 0.25], ["Pt", "4a", 0, 0, 0], ["Au", "4e", 0, 0.25, 0.6309], ["Te", "8h", 0, 0.0271, 0.2342], ["Te", "8i", 0.2227, 0.25, 0.0134]]}}, "notes_on_the_results": {"notes": ["Through its 6 Te, Pd shares edges with 2 Pd and 4 Pt, and corners with 6 Au. Through its 6 Te, Pt shares edges with 4 Pd and 2 Pt, and corners with 6 Au. Through its 4 Te, Au shares corners with 6 Pd and 6 Pt.", "The formation energy is relative to fcc Pd (ferromagnetic in r²SCAN+rVV10, unlike the real metal; the moments lower that metal by about 10 meV per Pd atom), fcc Pt, fcc Au and trigonal Te.", "No lower state came from starting with parallel or opposed spins."], "on_the_method": {"known_error": "On compounds with a large volume per atom in our tests, it missed measured formation enthalpies by 0.06 eV per atom and volumes by 1.7% on average. Its competing phases and elements may have used any of our builds. Put on one zero, their energies agreed within 0.13 meV per atom in nine of ten, but about one magnetic run in fifty ended in another state."}}, "run_times": {"relaxation_and_ground_state": ["The learned potential PET-MAD, first guess at the structure, which DFT may not use (14 atoms): 13 s on 4 vCPUs (AMD EPYC).", "Our DFT code, r²SCAN+rVV10 single point (14 atoms, 3×3×3 k-mesh, spin-polarised): 17 s on 4 vCPUs (AMD EPYC).", "Our DFT code, r²SCAN+rVV10 single point, 10 runs: from 10 s (14 atoms, 5×5×5 k-mesh, spin-polarised, light settings) to 38 s (28 atoms, 64 k-points, spin-polarised, light settings) on 16 vCPUs (AMD EPYC), summing to 3.2 min.", "Our DFT code, r²SCAN+rVV10 relaxation (14 atoms, 5×5×5 k-mesh, 5 steps): 33 s on 16 vCPUs (Intel Xeon).", "Our DFT code, r²SCAN+rVV10 single point with band energies (14 atoms, 5×5×5 k-mesh, bands at 102 k-points): 22 s on 16 vCPUs (AMD EPYC).", "Our DFT code, r²SCAN+rVV10 single point with density of states (14 atoms, 4×4×4 k-mesh, 8×8×8 k-mesh for the density of states): 20 s on 16 vCPUs (AMD EPYC).", "Our DFT code, r²SCAN+rVV10+SOC single point with density of states (14 atoms, 4×4×4 k-mesh, 8×8×8 k-mesh for the density of states): 56 s on 16 vCPUs (Intel Xeon).", "Together these used 88 vCPU-minutes."]}}